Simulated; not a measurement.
{"formula": "Mg2ZnNiO4", "space_group": "P2/m", "property": "relaxed structure and formation energy", "method": {"name": "r²SCAN+U (U = 2.4 eV on Ni)", "program": "dft", "known_error": "On oxides and halides with a U in our tests, it missed measured formation enthalpies by 0.03 eV per atom and volumes by 1% on average. Its competing phases and elements may have used any of our builds. Put on one zero, their energies agreed within 0.13 meV per atom in nine of ten, but about one magnetic run in fifty ended in another state."}, "notes": ["A learned potential took the relaxation's first steps, and DFT finished it. No distortion of lower symmetry was looked for, except any that an order of spins or orbitals brings, so the crystal may be unstable against one.", "The hull is built from a list of measured and predicted phases of these elements, in the same method. Most of those were relaxed by a learned potential and then loosely by DFT, which in a few left the potential's cell as it was.", "The energies of the metals with a U, and of O₂, F₂ and Cl₂, each have a shift that is fitted to measured formation enthalpies.", "A label such as Mg1 counts that element's sites, in the structure's order.", "The formation energy is relative to hcp Mg, hcp Zn, Ni's fitted energy and O₂'s fitted energy.", "Our list of phases has no other structure of this formula, so none was compared.", "Its gap is called direct or indirect in the zone of the magnetic cell, which is twice as large as the crystal's primitive cell and folds its bands.", "In our tests on oxides of divalent Mn or Ni, the gap in r²SCAN with a U was mostly too narrow, by up to 1.8 eV.", "r²SCAN+U can choose the wrong magnetic order, or give one to a crystal that really has none."], "structure": {"cell": {"a": 5.14, "b": 2.988, "c": 5.175, "beta": 109.62}, "sites": [["Mg", "1a", 0, 0, 0], ["Mg", "1f", 0, 0.5, 0.5], ["Zn", "1e", 0.5, 0.5, 0], ["Ni", "1g", 0.5, 0, 0.5], ["O", "2m", 0.2444, 0, 0.7465], ["O", "2n", 0.2458, 0.5, 0.2504]], "relaxed_in": "r²SCAN+U (U = 2.4 eV on Ni)", "before_relaxation": {"source": "a calculated one from the Alexandria database", "space_group": "P2/m", "cell": {"a": 5.203, "b": 3.022, "c": 5.238, "beta": 109.69}, "sites": [["Mg", "1a", 0, 0, 0], ["Mg", "1f", 0, 0.5, 0.5], ["Zn", "1e", 0.5, 0.5, 0], ["Ni", "1g", 0.5, 0, 0.5], ["O", "2m", 0.244, 0, 0.7455], ["O", "2n", 0.2454, 0.5, 0.2516]]}}, "values": {"formation_energy_eV_per_atom": -2.234, "energy_above_hull_meV_per_atom": 35, "band_gap_eV": 3.68, "gap_is_direct": false, "least_direct_gap_eV": 3.9, "density_g_per_cm3": 5.25, "volume_Å3_per_atom": 9.36, "magnetic_order": "antiferromagnetic", "kind_of_order_is_decided_in_this_method": true, "net_moment_μB_per_formula_unit": 0.0, "dimensions_of_bonding": 3, "is_polar": false, "nearest_neighbours_Å": {"Mg–O": 2.09, "Ni–O": 2.12, "Zn–O": 2.13}, "neighbours": {"Mg1": "6 O at 2.10 Å [MgO₆ octahedron]", "Mg2": "6 O at 2.09 Å [MgO₆ octahedron]", "Zn": "6 O at 2.13 Å [ZnO₆ octahedron]", "Ni": "6 O at 2.12 Å [NiO₆ octahedron]", "O1": "3 Mg (2 at 2.09 and 1 at 2.10 Å), 1 Ni at 2.12 Å and 2 Zn at 2.13 Å", "O2": "3 Mg (1 at 2.09 and 2 at 2.10 Å), 2 Ni at 2.12 Å and 1 Zn at 2.13 Å"}, "shortest_distances_of_other_pairs_Å": {"Mg–Zn": 2.97, "Mg–Ni": 2.97, "Mg–Mg": 2.99, "Zn–Ni": 2.99, "Zn–Zn": 2.99, "Ni–Ni": 2.99}, "lowest_mixture_of_other_formulas": [{"formula": "Mg3NiO4", "space_group": "Pm-3m", "share_of_atoms": 0.625, "formation_energy_eV_per_atom": -2.607, "structure_is_from": "the Materials Project"}, {"formula": "ZnO", "space_group": "P6_3mc", "share_of_atoms": 0.25, "formation_energy_eV_per_atom": -1.71, "structure_is_from": "the Materials Project"}, {"formula": "MgNi3O4", "space_group": "Pm-3m", "share_of_atoms": 0.125, "formation_energy_eV_per_atom": -1.7, "structure_is_from": "our own calculations"}], "energy_above_that_mixture_meV_per_atom": 35}, "notes_on_the_results": {"notes": ["Through its 6 O, Mg1 shares edges with 6 Mg, 4 Zn and 2 Ni, and corners with 6 Ni. Through its 6 O, Mg2 shares edges with 6 Mg, 2 Zn and 4 Ni, and corners with 6 Zn. Through its 6 O, Zn shares edges with 6 Mg, 2 Zn and 4 Ni, and corners with 6 Mg. Through its 6 O, Ni shares edges with 6 Mg, 4 Zn and 2 Ni, and corners with 6 Mg.", "Occupations of the d shells' natural orbitals, out of 1 for each spin, with U = 2.4 eV on Ni: Ni, majority 1.00 × 5 and minority 1.00 × 3, 0.15 × 2."]}, "run_times": {"relaxation_and_ground_state": ["The learned potential PET-OMat, first guess at the structure, which DFT may not use (8 atoms): 7 s on 4 vCPUs (AMD EPYC).", "r²SCAN+U single point, 15 runs: from 5 s (8 atoms, 120 k-points, light settings) to 19 s (8 atoms, 490 k-points, spin-polarised) on 4 vCPUs (AMD EPYC), summing to 2.1 min.", "r²SCAN+U single point, 3 runs (spin-polarised): from 9 s (32 atoms, 32 k-points, light settings) to 13 s (16 atoms, 270 k-points) on 16 vCPUs (AMD EPYC), summing to 31 s.", "r²SCAN+U relaxation (8 atoms, 120 k-points, spin-polarised, 5 steps): 9 s on 16 vCPUs (AMD EPYC).", "r²SCAN+U single point with band energies, 2 runs (16 atoms, 270 k-points, spin-polarised): 12 s (bands at 18 k-points) and 18 s (bands at 129 k-points) on 16 vCPUs (AMD EPYC).", "Together these used 28 vCPU-minutes."]}}